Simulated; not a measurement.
{"formula": "Ca4Te3I2", "space_group": "C2/m", "property": "relaxed structure and formation energy", "method": {"name": "r²SCAN+rVV10", "program": "our DFT code"}, "notes": ["A learned potential took the relaxation's first steps, and DFT finished it. No distortion of lower symmetry was looked for, except any that an order of spins or orbitals brings, so the crystal may be unstable against one.", "The values with spin–orbit coupling rest on a further run, with no atom moved. All the others leave it out. In our tests on six compounds, our DFT code and VASP differed by 0.01 eV per atom on average in the coupling's effect on the formation energy.", "The hull is built from a list of measured and predicted phases of these elements, in the same method. Most of those were relaxed by a learned potential and then loosely by DFT, which in a few left the potential's cell as it was.", "A label such as Ca1 counts that element's sites, in the structure's order.", "The formation energy is relative to fcc Ca, trigonal Te and solid I₂.", "Our list of phases has no other structure of this formula, so none was compared.", "The gap in r²SCAN+rVV10 is typically 20 to 30% too narrow, by our tests.", "With spin–orbit coupling a gap in r²SCAN+rVV10 is usually too narrow, so it needn't be nearer the real one than the gap without."], "structure": {"cell": {"a": 14.874, "b": 4.466, "c": 11.043, "beta": 119.68}, "sites": [["Ca", "4i", 0.2057, 0, 0.2904], ["Ca", "4i", 0.3936, 0, 0.0941], ["Te", "2a", 0, 0, 0], ["Te", "4i", 0.195, 0, 0.7964], ["I", "4i", 0.3944, 0, 0.6043]], "relaxed_in": "r²SCAN+rVV10", "before_relaxation": {"source": "a calculated one from the Alexandria database", "space_group": "C2/m", "cell": {"a": 15.098, "b": 4.5, "c": 11.28, "beta": 120.15}, "sites": [["Ca", "4i", 0.2082, 0, 0.288], ["Ca", "4i", 0.3938, 0, 0.0929], ["Te", "2a", 0, 0, 0], ["Te", "4i", 0.1948, 0, 0.7994], ["I", "4i", 0.3906, 0, 0.6089]]}}, "values": {"formation_energy_eV_per_atom": -1.857, "energy_above_hull_meV_per_atom": 44, "cohesive_energy_eV_per_atom": 4.0, "band_gap_eV": 2.39, "gap_is_direct": false, "least_direct_gap_eV": 2.65, "density_g_per_cm3": 4.15, "volume_Å3_per_atom": 35.41, "magnetic_order": "none", "formation_energy_with_spin_orbit_eV_per_atom": -1.844, "band_gap_with_spin_orbit_eV": 2.13, "least_direct_gap_with_spin_orbit_eV": 2.5, "dimensions_of_bonding": 3, "is_polar": false, "nearest_neighbours_Å": {"Ca–Te": 3.08, "Ca–I": 3.2}, "neighbours": {"Ca1": "3 Te (2 at 3.08 and 1 at 3.15 Å) and 3 I at 3.20 Å [CaTe₃I₃ octahedron, angles 86 to 93°]", "Ca2": "5 Te (2 at 3.13, 1 at 3.15 and 2 at 3.19 Å) and 1 I at 3.26 Å [CaTe₅I octahedron]", "Te1": "6 Ca (2 at 3.15 and 4 at 3.19 Å)", "Te2": "5 Ca (2 at 3.08, 2 at 3.13 and 1 at 3.15 Å)", "I": "4 Ca (3 at 3.20 and 1 at 3.26 Å)"}, "lowest_mixture_of_other_formulas": [{"formula": "CaTe", "space_group": "Fm-3m", "share_of_atoms": 0.667, "formation_energy_eV_per_atom": -1.927, "structure_is_from": "the Materials Project"}, {"formula": "CaI2", "space_group": "P-3m1", "share_of_atoms": 0.333, "formation_energy_eV_per_atom": -1.849, "structure_is_from": "the Materials Project"}], "energy_above_that_mixture_meV_per_atom": 44}, "notes_on_the_results": {"notes": ["Through its 3 Te and 3 I, Ca1 shares edges with 9 Ca, and corners with 4 Ca (Ca–Te/I–Ca 172 to 180°). Through its 5 Te and 1 I, Ca2 shares edges with 10 Ca, and corners with 5 Ca (Ca–Te/I–Ca 172 to 180°).", "No moments survive from a start with parallel spins.", "The band gap is indirect, from Γ to the zone-boundary point k = (1, 0, 0). The least direct gap lies at the zone-boundary point k = (1, 0, 0). Here k is in the reciprocal axes of the conventional cell."], "on_the_method": {"known_error": "On compounds with a large volume per atom in our tests, it missed measured formation enthalpies by 0.06 eV per atom and volumes by 1.7% on average. Its competing phases and elements may have used any of our builds. Put on one zero, their energies agreed within 0.13 meV per atom in nine of ten, but about one magnetic run in fifty ended in another state."}}, "run_times": {"relaxation_and_ground_state": ["The learned potential PET-MAD, first guess at the structure, which DFT may not use (9 atoms): 11 s on 4 vCPUs (Intel Xeon).", "Our DFT code, r²SCAN+rVV10 single point, 2 runs (9 atoms): 7 s (20 k-points) and 15 s (30 k-points, spin-polarised) on 4 vCPUs (Intel Xeon).", "Our DFT code, r²SCAN+rVV10 relaxation, 2 runs (9 atoms): 8 s (120 k-points, 2 steps) and 13 s (30 k-points, 6 steps) on 16 vCPUs (Intel Xeon).", "Our DFT code, r²SCAN+rVV10 single point with band energies (9 atoms, 30 k-points, bands at 89 k-points): 14 s on 16 vCPUs (Intel Xeon).", "Our DFT code, r²SCAN+rVV10 single point with band energies (9 atoms, 30 k-points, bands at 33 k-points): 15 s on 4 vCPUs (Intel Xeon).", "Our DFT code, r²SCAN+rVV10+SOC single point with band energies, 2 runs (9 atoms, 20 k-points): 7 s (bands at 11 k-points) and 15 s (with a search for the band edges over many further k-points) on 16 vCPUs (Intel Xeon).", "Together these used 18 vCPU-minutes."]}}